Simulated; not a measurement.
{"material": "LuGe2", "space_group": "Cmcm (63)", "method": "Plane-wave PAW DFT in our DFT code, on a perfect, fully ordered crystal, which may really be disordered, or stable only at another pressure or temperature. The main method, r²SCAN, relaxed it at 0 K within its space group, and searched its primitive cell for a lower electronic or magnetic state. Its Fermi surface is in r²SCAN, PBEsol, LAK (the meta-GGA of Lebeda, Aschebrock and Kümmel), HSE06 and r²SCAN with spin–orbit coupling, all from that structure and any moments, with no further search. Spin–orbit coupling is left out unless it's named. The interpolated bands were cut into sheets at a row of energies, for a thermal mean at 295 K, and Chambers's formula was summed over the electrons' semiclassical orbits on them, without magnetic breakdown. Except in any section on phonons, the scattering isn't calculated. Every state is assumed to have either the same mean free path λ or the same relaxation time, whose size then cancels from the weak-field Hall coefficient. In r²SCAN with spin–orbit coupling the sheets are the program's coarser ones, since the run with the usual ones failed. The Hall tensors for assumed scattering in r²SCAN with spin–orbit coupling, at 295 K, and any bands' parts of them, come instead from further runs, in which our own code summed the weak-field limit of Chambers's formula over the sheets' triangles, with no orbits. Those sheets were cut at the usual accuracy, though in r²SCAN with spin–orbit coupling without the program's optional refinement.", "definitions": "The Hall tensor R is that of E = (R B) × J, and is negative for electrons. Its mean is a third of its trace. The Hall density is 1/|eR|, from that mean, and counts the carriers only for a single round pocket. ρλ is the resistivity times an equal path, and its mean is that of the mean conductivity. The Hall mobility is the size of the mean R over the mean resistivity, so in an anisotropic metal it mixes directions. It's left out where the anisotropy is extreme, or puts it above the mobility for every choice of axes. The ballistic conductance is per area of the named plane. x lies along a, y in the plane of a and b, and z at right angles to both.", "tests": "Our tests, as shares of a Hall tensor's largest component (or of 0.5e-10 m³/C, if that is more), for assumed scattering: in the main method, finer meshes and sheets moved about 4,000 metals' tensors at 0 K by a median 0.3%, about one in 100 by over 10%, and the worst by 56%. Our own sum over the triangles stands in for the orbits where the usual sheets failed, where ρλ differs over tenfold between directions, or where the tensors at 0 and 295 K lie very far apart. In PBEsol, VASP with BoltzTraP2 repeated 131 cells of up to 8 atoms within a median 2.5% for equal paths and 5% for equal times, though a tenth were over about 20% off, and the worst 73%. The finer settings moved the mean transverse magnetoresistance at 100 T nm by a median 0.3% of itself and up to 20%, where it's over 0.001%. HSE06's k-mesh is twice as coarse as the others', and neither it nor the phonons' meshes were tested.", "lab_check": "Our Hall coefficients missed their lab check, which was fixed beforehand for equal paths. In 15 nonmagnetic compounds at room temperature, two of them silicides and none an aluminide, the main method's differed from the measured ones by a median 59%, with one sign wrong, and 5 of 14 elements' signs were wrong too. For equal times the compounds' differed by 57%, with no sign wrong. With the phonons' own scattering they differed by 39%, with no sign wrong, in the 14 that gave a value. Most of the measurements are of films or were read off figures, and three doubtful ones were left out. Other studies of three of our worst misses, which we looked for only afterwards, differ from those used by up to tenfold and lie nearer to ours, so these figures may overstate our errors up to twofold.", "series": ["The Ge–Lu system: Hall coefficients", "Crystals in Cmcm with 2+2 Ge and 2 X in the primitive cell: Hall coefficients"], "doubts": ["Some of these results are doubtful; see the notes after them."], "with_the_phonons'_scattering": "Its phonons weren't calculated, so its stability is unchecked too.", "Hall_coefficient_at_295_K_for_assumed_scattering_1e-10_m3_C": {"r²SCAN": {"equal_mean_free_paths": {"field along a": 2.43, "field along b": 1.15, "field along c": 5.23, "mean": 2.94}, "equal_relaxation_times": {"field along a": 1.16, "field along b": -0.029, "field along c": 2.7, "mean": 1.27}}, "PBEsol": {"equal_mean_free_paths": {"field along a": 1.87, "field along b": 0.857, "field along c": 4.76, "mean": 2.5}, "equal_relaxation_times": {"field along a": 1.06, "field along b": -0.175, "field along c": 2.15, "mean": 1.01}}, "LAK": {"equal_mean_free_paths": {"field along a": 2.42, "field along b": 1.2, "field along c": 5.34, "mean": 2.99}, "equal_relaxation_times": {"field along a": 1.16, "field along b": 0.059, "field along c": 2.91, "mean": 1.37}}, "HSE06": {"equal_mean_free_paths": {"field along a": 2.45, "field along b": 1.14, "field along c": 5.12, "mean": 2.9}, "equal_relaxation_times": {"field along a": 1.17, "field along b": 0.028, "field along c": 2.77, "mean": 1.32}}, "r²SCAN with spin–orbit coupling": {"equal_mean_free_paths": {"field along a": 2.43, "field along b": 1.12, "field along c": 5.32, "mean": 2.95}, "equal_relaxation_times": {"field along a": 1.12, "field along b": -0.058, "field along c": 2.62, "mean": 1.23}}}, "its_mean_for_equal_paths": {"sign": "All 5 methods with a value have it positive, though they share that assumption.", "range_across_methods_1e-10_m3_C": 0.49, "as_percent_of_their_mean_size": 17.0}, "from_that_mean": {"r²SCAN": {"sign": "as of holes", "Hall_density_1e22_per_cm3": 2.13, "Hall_density_per_atom": 0.424, "Hall_mobility_for_each_nm_of_path_cm2_V_s": 2.27}, "PBEsol": {"sign": "as of holes", "Hall_density_1e22_per_cm3": 2.5, "Hall_density_per_atom": 0.499, "Hall_mobility_for_each_nm_of_path_cm2_V_s": 1.93}, "LAK": {"sign": "as of holes", "Hall_density_1e22_per_cm3": 2.09, "Hall_density_per_atom": 0.417, "Hall_mobility_for_each_nm_of_path_cm2_V_s": 2.3}, "HSE06": {"sign": "as of holes", "Hall_density_1e22_per_cm3": 2.15, "Hall_density_per_atom": 0.429, "Hall_mobility_for_each_nm_of_path_cm2_V_s": 2.24}, "r²SCAN with spin–orbit coupling": {"sign": "as of holes", "Hall_density_1e22_per_cm3": 2.11, "Hall_density_per_atom": 0.422, "Hall_mobility_for_each_nm_of_path_cm2_V_s": 2.26}}, "by_band_in_r²SCAN_for_equal_paths": {"about": "The bands near the Fermi level, upwards in energy, but for those with next to no part. Two that a screw axis sticks together on a face of the zone count as one.", "bands": [{"percent_of_the_conductivity": 23.8, "part_of_the_mean_Hall_coefficient_1e-10_m3_C": 4.17}, {"percent_of_the_conductivity": 76.2, "part_of_the_mean_Hall_coefficient_1e-10_m3_C": -1.23}]}, "magnetoresistance": {"about": "The rise of the resistivity in a field, in % and to no finer than 0.001, for equal paths. It depends only on the field times the path. A mean is over fields and currents along x, y and z. These values have no lab check.", "transverse_mean": {"r²SCAN": {"100 T nm": 2.0, "1000 T nm": 47.0}, "PBEsol": {"100 T nm": 1.9, "1000 T nm": 47.0}, "LAK": {"100 T nm": 1.9, "1000 T nm": 46.0}, "HSE06": {"100 T nm": 2.0, "1000 T nm": 46.0}, "r²SCAN with spin–orbit coupling": {"100 T nm": 1.9, "1000 T nm": 47.0}}, "longitudinal_mean": {"r²SCAN": {"100 T nm": 0.94, "1000 T nm": 20.0}, "PBEsol": {"100 T nm": 0.9, "1000 T nm": 20.0}, "LAK": {"100 T nm": 0.9, "1000 T nm": 19.0}, "HSE06": {"100 T nm": 0.93, "1000 T nm": 19.0}, "r²SCAN with spin–orbit coupling": {"100 T nm": 0.87, "1000 T nm": 19.0}}, "in_r²SCAN_at_100_T_nm": {"field along x": {"current along x": 0.82, "current along y": 2.5, "current along z": 0.86}, "field along y": {"current along x": 2.2, "current along y": 1.3, "current along z": 1.5}, "field along z": {"current along x": 2.0, "current along y": 3.1, "current along z": 0.71}}}, "Fermi_surface": {"r²SCAN": {"rho_lambda_1e-16_ohm_m2": {"along a": 12.2, "along b": 22.9, "along c": 9.45, "mean": 13.0}, "mean_speed_1e5_m_s": 8.84, "ballistic_conductance_1e15_S_m2": {"(001)": 0.717, "(100)": 0.611, "(010)": 0.389, "(110)": 0.604, "(101)": 0.64, "(011)": 0.706, "(111)": 0.634}}, "PBEsol": {"rho_lambda_1e-16_ohm_m2": {"along a": 12.2, "along b": 22.6, "along c": 9.47, "mean": 12.9}, "mean_speed_1e5_m_s": 8.37, "ballistic_conductance_1e15_S_m2": {"(001)": 0.716, "(100)": 0.611, "(010)": 0.394, "(110)": 0.604, "(101)": 0.641, "(011)": 0.705, "(111)": 0.634}}, "LAK": {"rho_lambda_1e-16_ohm_m2": {"along a": 12.1, "along b": 22.8, "along c": 9.6, "mean": 13.0}, "mean_speed_1e5_m_s": 9.01, "ballistic_conductance_1e15_S_m2": {"(001)": 0.709, "(100)": 0.613, "(010)": 0.39, "(110)": 0.606, "(101)": 0.637, "(011)": 0.698, "(111)": 0.63}}, "HSE06": {"rho_lambda_1e-16_ohm_m2": {"along a": 12.2, "along b": 22.9, "along c": 9.44, "mean": 13.0}, "mean_speed_1e5_m_s": 9.97, "ballistic_conductance_1e15_S_m2": {"(001)": 0.718, "(100)": 0.61, "(010)": 0.386, "(110)": 0.603, "(101)": 0.641, "(011)": 0.707, "(111)": 0.634}}, "r²SCAN with spin–orbit coupling": {"rho_lambda_1e-16_ohm_m2": {"along a": 12.3, "along b": 23.2, "along c": 9.53, "mean": 13.1}, "mean_speed_1e5_m_s": 8.72, "ballistic_conductance_1e15_S_m2": {"(001)": 0.71, "(100)": 0.606, "(010)": 0.385, "(110)": 0.598, "(101)": 0.636, "(011)": 0.699, "(111)": 0.629}}}, "at_0_K": {"Hall_coefficient_1e-10_m3_C": {"r²SCAN": {"equal_mean_free_paths": {"field along a": 2.73, "field along b": 1.28, "field along c": 5.27, "mean": 3.09}, "equal_relaxation_times": {"field along a": 1.12, "field along b": -0.025, "field along c": 2.7, "mean": 1.27}}}, "largest_change_of_a_component_with_finer_meshes_and_sheets_in_r²SCAN": {"equal_mean_free_paths": {"1e-10_m3_C": 0.009, "percent_of_the_largest_component": 0.2}, "equal_relaxation_times": {"1e-10_m3_C": 0.008, "percent_of_the_largest_component": 0.3}}}, "copper_calculated_likewise": {"Hall_coefficient_at_295_K_1e-10_m3_C": {"with_the_phonons'_scattering": {"r²SCAN": -0.399, "PBEsol": -0.389, "RPBE": -0.477}, "equal_mean_free_paths": {"r²SCAN": -0.357, "PBEsol": -0.358, "LAK": -0.35, "HSE06": -0.375}, "equal_relaxation_times": {"r²SCAN": -0.452, "PBEsol": -0.453, "LAK": -0.444, "HSE06": -0.472}}, "transverse_magnetoresistance_at_100_T_nm_percent": {"r²SCAN": 0.027, "PBEsol": 0.027, "LAK": 0.027, "HSE06": 0.028}}, "structure_in_r²SCAN": {"conventional_cell": {"lengths_A": [3.9479, 15.8008, 3.8399], "angles_deg": [90.0, 90.0, 90.0]}, "primitive_vectors_A": [[1.9739, -7.9004, 0.0], [1.9739, 7.9004, 0.0], [0.0, 0.0, 3.8399]], "fractional_sites": [["Lu", 0.8951, 0.1049, 0.25], ["Lu", 0.1049, 0.8951, 0.75], ["Ge", 0.5521, 0.4479, 0.25], ["Ge", 0.4479, 0.5521, 0.75], ["Ge", 0.2528, 0.7472, 0.25], ["Ge", 0.7472, 0.2528, 0.75]]}, "notes_on_the_results": {"doubts": ["In HSE06 the program warned of a possible lower state, with a gap or unpaired spins, though true metals can get that warning too. None was searched for.", "In r²SCAN its ρλ differs 2.4-fold between directions, so a polycrystal's Hall coefficient can lie far from this mean."]}, "run_times": ["r²SCAN relaxation of the crystal, with a search for lower electronic states, in our DFT code (6 atoms): 260 s on 32 vCPUs (AMD EPYC 9755).", "r²SCAN Fermi sheets at 295 K, with their orbits in a magnetic field, in our DFT code (6 atoms): 311 s on 16 vCPUs (Intel Xeon).", "r²SCAN Fermi sheets at 0 K, with their orbits in a magnetic field, in our DFT code, 2 runs (6 atoms): 77 to 109 s each on 16 vCPUs (AMD EPYC, Intel Xeon).", "PBEsol Fermi sheets at 295 K, with their orbits in a magnetic field, in our DFT code (6 atoms): 152 s on 16 vCPUs (AMD EPYC).", "LAK Fermi sheets at 295 K, with their orbits in a magnetic field, in our DFT code (6 atoms): 168 s on 16 vCPUs (AMD EPYC).", "HSE06 Fermi sheets at 295 K, with their orbits in a magnetic field, in our DFT code (6 atoms): 271 s on 16 vCPUs (Intel Xeon).", "r²SCAN with spin–orbit coupling Fermi sheets at 295 K, with their orbits in a magnetic field, in our DFT code, in which at least one calculation stopped for want of memory: 165 s on 16 vCPUs (AMD EPYC).", "r²SCAN with spin–orbit coupling Fermi sheets at 295 K, with their orbits in a magnetic field, in our DFT code (6 atoms): 59 s on 16 vCPUs (AMD EPYC).", "r²SCAN with spin–orbit coupling Fermi sheets at 295 K, for the sum over their triangles, in our DFT code (6 atoms): 111 s on 16 vCPUs (AMD EPYC)."]}